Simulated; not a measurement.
{"formula": "La3Gd5O12", "space_group": "I2_12_12_1", "property": "Mössbauer parameters", "of": {"nucleus": "155Gd"}, "method": {"name": "r²SCAN", "program": "dft", "known_error": "In our tests its isomer shifts missed 17 measured ones by 0.02 mm/s on average, of a range of 0.7."}, "notes": ["The parameters are for atoms at rest. Velocities are for the γ ray of 86.5 keV. The coupling is eQVzz, for the ground level's tabulated quadrupole moment Q of +1270 mb (Stone, IAEA, INDC(NDS)-0833, 2021). A site's number counts its element's sites in the structure's order.", "The isomer shift is against a source in SmPd₃, from the density at the nucleus by a straight line that is fitted to the measured shifts of 17 sites. Thirteen of those sites are in closely related silicides, and none is in an oxide. In our tests on three metals, Vzz was 0.4 to 1.6 times the measured one.", "Spin–orbit coupling is left out, which can move the gradients at and beside Gd. In our tests it moved some heavy elements' by next to nothing, and Bi's in Bi₂Se₃ by over half.", "The gradients are those of the magnetic state, whose order, uneven filling of the orbitals or slight distortion can give a site a gradient or an asymmetry that the structure's symmetry forbids.", "The remaining notes are on the crystal's structure and ground state.", "The gap in r²SCAN is typically 20 to 30% too narrow, by our tests.", "r²SCAN can choose the wrong magnetic order, or give one to a crystal that really has none."], "caution": "The crystal's structure or ground state is in some doubt; see the notes after the results.", "values": {"sites": {"Gd1": {"isomer_shift_mm_per_s": 0.5, "quadrupole_coupling_mm_per_s": -4.47, "Vzz_1e21_V_per_m2": -10.2, "asymmetry": 0.39, "Vzz_axis": "at 87° to its shortest bond (to O)"}, "Gd2": {"isomer_shift_mm_per_s": 0.51, "quadrupole_coupling_mm_per_s": -4.01, "Vzz_1e21_V_per_m2": -9.11, "asymmetry": 0.17, "Vzz_axis": "at 46° to its shortest bond (to O)"}, "Gd3": {"isomer_shift_mm_per_s": 0.5, "quadrupole_coupling_mm_per_s": -3.74, "Vzz_1e21_V_per_m2": -8.49, "asymmetry": 0.23, "Vzz_axis": "at 82° to its shortest bond (to O)"}, "Gd4": {"isomer_shift_mm_per_s": 0.5, "quadrupole_coupling_mm_per_s": -5.38, "Vzz_1e21_V_per_m2": -12.2, "asymmetry": 0.14, "Vzz_axis": "at 45° to its shortest bond (to O)"}, "Gd5": {"isomer_shift_mm_per_s": 0.51, "quadrupole_coupling_mm_per_s": -5.23, "Vzz_1e21_V_per_m2": -11.9, "asymmetry": 0.1, "Vzz_axis": "at 45° to its shortest bond (to O)"}}, "mean_isomer_shift_mm_per_s": 0.5}, "structure": {"cell": {"a": 11.013, "b": 11.004, "c": 11.021}, "sites": [["La", "4a", 0.0259, 0, 0.25], ["La", "8d", 0.2456, 0.248, 0.747], ["Gd", "4a", 0.5291, 0, 0.25], ["Gd", "4b", 0.25, 0.0315, 0], ["Gd", "4b", 0.25, 0.5278, 0], ["Gd", "4c", 0, 0.25, 0.4737], ["Gd", "4c", 0, 0.25, 0.9696], ["O", "8d", 0.1031, 0.355, 0.6204], ["O", "8d", 0.1104, 0.1524, 0.1169], ["O", "8d", 0.1187, 0.1044, 0.8536], ["O", "8d", 0.1246, 0.3897, 0.3583], ["O", "8d", 0.1464, 0.1199, 0.3989], ["O", "8d", 0.1462, 0.3803, 0.8935]], "relaxed_in": "r²SCAN", "starting_structure": "a guess, made by putting other elements into another crystal's structure, and relaxing or resizing it with learned potentials"}, "ground_state": {"method": "r²SCAN", "program": "dft", "energy_above_hull_meV_per_atom": 14, "magnetic_order": "ferrimagnetic", "kind_of_order_is_decided_in_this_method": false}, "notes_on_the_results": {"notes": ["No hyperfine field is given, since in our tests at Eu and Gd its contact part was 3 to 8 times the whole measured field.", "The remaining notes are on the crystal's structure and ground state.", "The magnetic order is undecided, since the lowest states are too close to rank with confidence.", "The gap depends on the order: in r²SCAN and on the same k-points, another state, with opposed spins and no net moment, has a gap that is 0.05 eV wider."]}, "run_times": {"this_property": ["r²SCAN single point with electric field gradients (40 atoms, 72 k-points, spin-polarised): 2.4 min on 16 vCPUs (AMD EPYC)."]}}